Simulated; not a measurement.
{"formula": "Mg3Sn", "space_group": "P6_3/mmc", "property": "lattice thermal conductivity", "of": {"temperature_K": 600}, "method": {"name": "the phonons' Boltzmann equation with three-phonon, four-phonon and isotope scattering but none by electrons, and wave-like tunnelling between branches, on forces from r²SCAN", "program": "The DFT code, phono3py 4.13 and FourPhonon 1.3, with our own scripts for the force constants", "known_error": "In our tests near 300 K, some in PBEsol, crystals that were too anharmonic for this method or had imaginary modes came out at 0.3 to 4 times the measured value."}, "notes": ["In r²SCAN the crystal has no gap, or one of under 0.1 eV. Heat that electrons carry, which is most of a good metal's, is left out, and so is their scattering of phonons. In our test, InAs, InSb and black phosphorus, whose calculated gaps are under 0.1 eV, came within 13% of their measured conductivities. Cu, TiC and θ-TaN came within 15% of the lattice's part in published calculations that have that scattering, but W was 4 times as high. Al was about 2 to 3.5 times as high as published even without it.", "The supercells' electrons are smeared by 0.2 eV, which weakens any anomaly that comes from the Fermi surface.", "Wavevectors q are in the reciprocal axes of the conventional cell.", "The values leave out spin–orbit coupling.", "The remaining notes are on the crystal's structure and ground state.", "A real form can lie above another if it is made at high pressure or temperature. DFT can also misrank two forms, as r²SCAN puts rutile above anatase, and hcp Co above bcc."], "caution": "Some of these results are doubtful; see the notes after them.", "structure": {"cell": {"a": 6.281, "c": 5.194}, "sites": [["Mg", "6h", 0.8343, 0.6686, 0.25], ["Sn", "2c", "1/3", "2/3", 0.25]], "relaxed_in": "r²SCAN", "starting_structure": "a calculated one from the Materials Project"}, "values": {"conductivity_W_per_m_K": null}, "ground_state": {"method": "r²SCAN", "program": "dft", "energy_above_hull_meV_per_atom": 83, "magnetic_order": "none"}, "notes_on_the_results": {"notes": ["The conductivity isn't settled at 600 K, since in displacements as large as thermal motion's the cubic forces are 31.5% of the harmonic ones, and we trust this perturbation theory only up to 30%. The fitted force constants give no imaginary phonon.", "Its phonons' widths are on average 9.6% of their frequencies, where we trust this perturbation theory only up to 8%. The solution itself came to 1.00 W/(m K), as a mean over directions. That and the figures below may be far off, and count as no values. In our tests, crystals that were too anharmonic mostly came out at 0.4 to 0.9 times their measured conductivities, but CuI at 4 times. The force constants were fitted to the forces in 78 randomly displaced supercells, without the long-range forces of Born charges, which need a gap.", "By direction, the solution came to 0.98 W/(m K) in the plane of a and b, and 1.04 along c.", "The heat capacity is 1.84 MJ/(m³ K). In displacements as large as classical thermal motion's, the cubic forces are 32% of the harmonic ones. The strongest bonds set that figure, which says little of a loosely held atom. Over all the modes, most of which carry little heat, the phonons' widths are on average 9.6% of their frequencies. Four-phonon collisions make 14% of the scattering of those that carry the heat.", "Half of the heat is carried by phonons below 63 cm⁻¹, and nine tenths below 193, in a spectrum that reaches 260. Half is carried by free paths of over 2.0 nm, in modes that hold 4.0% of the heat capacity. Half is carried by phonons that are faster than 2.1 km/s, and half by those that live longer than 1.0 ps. These medians follow whichever modes still carry the heat, so more scattering can raise them.", "By frequency, in steps of 25 cm⁻¹ from zero, the shares of the heat are 11, 28, 19, 6, 3, 8, 9, 8 and 4%, with 4% above 225. By branch, counted from the lowest at each wavevector, the first 6 carry 16, 18, 25, 2, 2 and 1%, and the other 18 together 36%.", "These are the 8 modes with the largest shares of the heat on this mesh of 1,573 wavevectors, each with its number of equivalent wavevectors, its frequency, speed and lifetime, and their joint share: branch 3 at q = (1/11, 0, 0), ×6, 25 cm⁻¹, 4.5 km/s, 10.0 ps, 4.7%; branch 3 at q = (1/11, 0, 1/13), ×12, 31 cm⁻¹, 4.0 km/s, 5.5 ps, 3.6%; branch 2 at q = (1/11, 0, 0), ×6, 13 cm⁻¹, 2.3 km/s, 18 ps, 2.2%; branch 1 at q = (1/11, 0, 1/13), ×12, 16 cm⁻¹, 2.2 km/s, 8.8 ps, 1.6%; branch 3 at q = (1/11, 1/11, 1/13), ×12, 46 cm⁻¹, 4.0 km/s, 2.9 ps, 1.5%; branch 2 at q = (1/11, 0, 1/13), ×12, 18 cm⁻¹, 2.4 km/s, 6.6 ps, 1.5%; branch 3 at q = (2/11, 0, 1/13), ×12, 52 cm⁻¹, 3.9 km/s, 2.5 ps, 1.2%; branch 3 at q = (1/11, 1/11, 0), ×6, 43 cm⁻¹, 4.1 km/s, 4.0 ps, 1.2%. The modes nearest Γ also stand for the longer waves that the mesh misses, so their shares, and those of the lowest frequencies, depend on the mesh.", "It would be 12% higher without four-phonon scattering, the same with one isotope of each element, and 2% lower by relaxation times, which treat every collision as resisting the flow. Tunnelling between modes gives 30% of it, or 0.30 W/(m K), which is left out of the shares of the heat above. Tunnelling isn't calculated again for any figure in grains, with one isotope or without four-phonon scattering. Our own correction for the longest sound waves, which phono3py's mesh samples poorly, gives 5% of the conductivity. In grains of 100 nm, whose walls scatter every phonon, it is 0.95 W/(m K), or 95% as much.", "At 600 K its phonons are strongly damped. Heat then also shifts their frequencies, which is left out, and can change the value by a third or more.", "A separate calculation of its harmonic spectrum, by frozen waves, found no imaginary mode at its own wavevectors.", "The remaining notes are on the crystal's structure and ground state.", "Another structure of this formula, one from the Materials Project in space group Pm-3m, lies 32 meV per atom below the crystal."]}, "run_times": {"this_property": ["Drawing of randomly displaced supercells: 1 s on 4 vCPUs (Intel Xeon).", "r²SCAN single point, 82 runs: from 10 s (24 atoms, 24 k-points) to 2.7 min (40 atoms, 84 k-points) on 16 vCPUs, summing to 1.9 h.", "phono3py and FourPhonon, phonon Boltzmann transport with three-phonon scattering and randomly sampled four-phonon processes, after a fit of force constants to given forces (8 atoms, 1,573 three-phonon q-points): 3.8 min on 16 vCPUs (AMD EPYC).", "Together these used 31 vCPU-hours."]}}